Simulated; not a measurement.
{"formula": "MgZnSe2", "space_group": "Pmn2_1", "property": "lattice thermal conductivity", "of": {"temperature_K": 300}, "method": {"name": "the phonons' Boltzmann equation with three-phonon, four-phonon and isotope scattering, and wave-like tunnelling between branches, on forces from r²SCAN+rVV10", "program": "The DFT code, phono3py 4.13 and FourPhonon 1.3, with our own scripts for the force constants", "known_error": "In our test of r²SCAN near 300 K on 44 crystals that are bonded in three dimensions, it lay typically 13% above single crystals' measured values and 50% above polycrystals', and one in ten was off by a factor of 2."}, "notes": ["Mg and Zn are ordered here on sites with like surroundings, over which a real sample may mix them at random. The conductivity is the ordered model's. Scattering by disorder is left out, so the disordered alloy's may be several times lower, above all where it mixes unlike masses.", "The conductivity is a mean over directions, for the perfect lattice as it is at 0 K, whether or not that survives to this temperature.", "The force constants were fitted to the forces in 178 randomly displaced supercells, with Born charges found by perturbation theory with r²SCAN.", "The strongest bonds set the cubic forces' share, which says little of a loosely held atom.", "The carriers' medians are weighted by the heat that each mode carries, and that of the free path needn't be the product of the other two. These medians follow whichever modes still carry the heat, so more scattering can raise them.", "Branches are counted from the lowest at each wavevector.", "The phonons' mesh has 1,377 wavevectors, and a listed mode's share of the heat is that of all its equivalent wavevectors together. The modes nearest Γ also stand for the longer waves that the mesh misses, so their shares, and those of the lowest frequencies, depend on the mesh. The four-phonon rates are sampled at random, so the lifetime and share of a mode that is scattered mostly that way can be far off.", "Tunnelling between branches is in the conductivity, and is left out of the shares of the heat and of the medians.", "The grains' walls are taken to scatter every phonon. The values by axis within one grain have the bulk crystal's tunnelling.", "An element's sites are numbered in the order in which the structure lists them.", "Wavevectors q are in the reciprocal axes of the conventional cell.", "The remaining notes are on the crystal's structure and ground state.", "The gap in r²SCAN+rVV10 is typically 20 to 30% too narrow, by our tests."], "values": {"conductivity_W_per_m_K": 12, "conductivity_by_axis_W_per_m_K": {"a": 14, "b": 11, "c": 12}, "isotopically_pure_conductivity_W_per_m_K": 13, "conductivity_in_100_nm_grains_W_per_m_K": 6.3, "conductivity_by_axis_within_one_100_nm_grain_W_per_m_K": {"a": 7.4, "b": 5.4, "c": 6.0}, "frequency_below_which_heat_is_carried_in_100_nm_grains_cm-1": {"50%": 64, "90%": 116}, "percent_of_heat_by_the_lowest_three_branches_in_100_nm_grains": 49, "lattice_thermal_diffusivity_mm2_per_s": 7.6, "isochoric_heat_capacity_MJ_per_m3_K": 1.6, "heat_carriers": {"median_free_path_nm": 86, "median_speed_km_per_s": 2.0, "median_lifetime_ps": 45, "percent_of_heat_capacity_that_carries_half_the_heat": 2.0}, "frequency_below_which_heat_is_carried_cm-1": {"50%": 47, "90%": 94}, "percent_of_heat_by_frequency_cm-1": {"0 to 20": 10, "20 to 40": 32, "40 to 60": 24, "60 to 80": 16, "80 to 100": 9, "100 to 120": 3, "120 to 140": 2, "over 140": 3}, "percent_of_heat_by_branch": {"1": 23, "2": 23, "3": 22, "4": 7, "5": 4, "6": 4, "7 to 24": 17}, "modes_that_carry_the_most_heat": [{"branch": 3, "at": "q = (1/17, 1/9, 1/9)", "equivalent_wavevectors": 8, "frequency_cm-1": 40, "speed_km_per_s": 4.2, "lifetime_ps": 90, "percent_of_heat": 2.4}, {"branch": 3, "at": "q = (0, 0, 1/9)", "equivalent_wavevectors": 2, "frequency_cm-1": 27, "speed_km_per_s": 4.8, "lifetime_ps": 180, "percent_of_heat": 2.2}, {"branch": 3, "at": "q = (0, 1/9, 0)", "equivalent_wavevectors": 2, "frequency_cm-1": 23, "speed_km_per_s": 4.4, "lifetime_ps": 220, "percent_of_heat": 2.1}, {"branch": 3, "at": "q = (0, 1/9, 1/9)", "equivalent_wavevectors": 4, "frequency_cm-1": 34, "speed_km_per_s": 4.4, "lifetime_ps": 130, "percent_of_heat": 2.1}, {"branch": 3, "at": "q = (1/17, 0, 1/9)", "equivalent_wavevectors": 4, "frequency_cm-1": 32, "speed_km_per_s": 4.3, "lifetime_ps": 110, "percent_of_heat": 1.8}, {"branch": 3, "at": "q = (1/17, 1/9, 0)", "equivalent_wavevectors": 4, "frequency_cm-1": 31, "speed_km_per_s": 4.2, "lifetime_ps": 120, "percent_of_heat": 1.7}, {"branch": 3, "at": "q = (1/17, 0, 0)", "equivalent_wavevectors": 2, "frequency_cm-1": 22, "speed_km_per_s": 4.4, "lifetime_ps": 180, "percent_of_heat": 1.6}, {"branch": 1, "at": "q = (1/17, 1/9, 1/9)", "equivalent_wavevectors": 8, "frequency_cm-1": 19, "speed_km_per_s": 2.1, "lifetime_ps": 170, "percent_of_heat": 1.1}], "heat_capacity_weighted_anharmonic_linewidth_percent_of_frequency": 0.83, "cubic_forces_at_classical_thermal_displacements_percent_of_harmonic": 22, "four_phonon_percent_of_heat_carrying_phonons_scattering": 18, "tunnelling_percent_of_conductivity": 1}, "structure": {"cell": {"a": 4.079, "b": 7.131, "c": 6.657}, "sites": [["Mg", "2a", 0, 0.0864, 0], ["Zn", "2a", 0, 0.4209, 0.499], ["Se", "2a", 0, 0.0958, 0.6168], ["Se", "2a", 0, 0.4262, 0.129]], "relaxed_in": "r²SCAN+rVV10", "starting_structure": "a calculated one from the Alexandria database"}, "ground_state": {"method": "r²SCAN+rVV10", "program": "dft", "energy_above_hull_meV_per_atom": 27, "magnetic_order": "none"}, "notes_on_the_results": {"notes": ["The conductivity would be 24% higher without four-phonon scattering, and 2% lower in the relaxation-time approximation.", "Our own correction for the longest sound waves, which phono3py's mesh samples poorly, gives 9% of the conductivity.", "By the fitted force constants, the lowest optical mode at Γ is 53 cm⁻¹, moving the atoms mostly along a, with 65% of its kinetic energy on Se (44% on Se1 and 20% on Se2), 21% on Zn and 14% on Mg; and the lowest mode of the waves that double the cell, at q = (0, 1/2, 0), is 38 cm⁻¹, moving the atoms mostly along a, with 52% of its kinetic energy on Se (52% on Se2) and 48% on Zn. Under 40 cm⁻¹ the fit can be off by tens of cm⁻¹, and can hide a weak instability.", "A separate calculation of its harmonic spectrum, by frozen waves, found no imaginary mode at its own wavevectors."]}, "run_times": {"this_property": ["Drawing of randomly displaced supercells: 2 s on 4 vCPUs (AMD EPYC).", "r²SCAN+rVV10 single point, 154 runs: from 7 s (32 atoms, 2×2×2 k-mesh) to 45 s (40 atoms, 3×3×3 k-mesh) on 16 vCPUs (AMD EPYC), summing to 34 min.", "r²SCAN+rVV10 single point, 28 runs (24 atoms, 12 k-points): 19 to 35 s each on 4 vCPUs, summing to 11 min.", "r²SCAN DFPT permittivity and Born charges with their ground state (8 atoms, 90 k-points, further k-points of its own for the field's response): 33 s on 16 vCPUs (AMD EPYC).", "phono3py and FourPhonon, phonon Boltzmann transport with three-phonon scattering and randomly sampled four-phonon processes, after a fit of force constants to given forces (8 atoms, 1,377 three-phonon q-points): 4.6 min on 16 vCPUs (AMD EPYC).", "Together these used 11 vCPU-hours."]}}